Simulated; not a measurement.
{"formula": "Na4U3TiN8", "space_group": "C2", "property": "orbital make-up of the electronic states", "method": {"name": "r²SCAN, with Löwdin's projections of the states", "program": "our DFT code", "known_error": "In our tests on 61 crystals, our DFT code and VASP agreed within 0.05 eV on a centre and 1 point on a share nine times in ten, but another choice of orbitals often changes a share by 10 to 60% of itself, and typically moves a centre by 0.1 eV, or by 0.3 for an early metal's d and 0.7 for a metal's p."}, "notes": ["Our DFT code projects the states on free atoms' orbitals, made orthogonal by Löwdin's method, and our own script averages over energy, so counts and shares are approximate.", "A shell's centre is the mean energy of the middle 80% of its filled states, over all its element's atoms, and its marks are the means around their 10% and 90% points. Its count includes its share of the bonds, so a formally empty shell has one too.", "What a shell has below the lowest energy that is counted, as in the 2s bands of N, O and F, is left out, so its count can be short.", "Energies are from the valence-band top, and states are counted down to −12 eV. A shell may have gaps between its marks, so its centre is a mean and needn't be a level. Weight in a distant band can pull a mark far out, and the centre too.", "In reality the 5f states of U are much changed by spin–orbit coupling and by correlation, which are left out, so their figures are only a rough guide.", "The shares of the highest filled and the lowest empty state are means over any states that are degenerate with them. Those within 0.3 eV can differ, since a flatter band nearby can outweigh that state.", "The rest of the states lies in shells that aren't named, such as most elements' outer s, or in no orbital, as between the atoms. Most metals' empty p shells aren't projected on, so their neighbours' counts and shares take in part of that weight.", "The d shell of U is wide enough to take in part of the neighbours' states, so its weight in the filled states can be too high.", "The remaining notes are on the crystal's structure and ground state.", "A partly filled 5f shell has several states in r²SCAN, and a calculation can end in one that is up to 0.1 eV per atom above the lowest, with another gap and another ranking of the magnetic orders. An order of the 5f electrons can distort a crystal far more here than it really does: in our tests it strained a cubic one by 3.5%. In our tests against measurement, r²SCAN bound U₂N₃ too strongly, by 0.12 to 0.15 eV per atom, though it had UN's formation energy right.", "The ground state's moments on uranium are the spins alone, without the orbital moments that spin–orbit coupling brings. The real moments on uranium, and their order, may be quite different, or they may vanish.", "r²SCAN puts the filled 5f levels of uranium too high and the empty ones too low, so the real gap may be much wider than r²SCAN's.", "The ground state's two gaps alone don't show whether spin–orbit coupling has inverted the bands.", "With spin–orbit coupling a gap in r²SCAN is usually too narrow, unless the bands are inverted, so it needn't be nearer the real one than the gap without.", "r²SCAN can choose the wrong magnetic order, or give one to a crystal that really has none."], "structure": {"cell": {"a": 11.772, "b": 6.797, "c": 6.86, "beta": 125.05}, "sites": [["Na", "2a", 0, 0, 0], ["Na", "2a", 0, 0.498, 0], ["Na", "4c", 0.247, 0.2543, 0.9964], ["U", "2b", 0, 0.0052, 0.5], ["U", "4c", 0.2481, 0.2522, 0.4969], ["Ti", "2b", 0, 0.5231, 0.5], ["N", "4c", 0.0159, 0.7439, 0.318], ["N", "4c", 0.0203, 0.24, 0.3097], ["N", "4c", 0.2211, 0.5034, 0.6805], ["N", "4c", 0.2266, 0.0044, 0.6907]], "relaxed_in": "r²SCAN", "starting_structure": "a calculated one from the Alexandria database"}, "values": {"filled_shells": {"U 6d": {"electrons_per_atom": 1.8, "centre_eV": -3.83, "lower_mark_eV": -5.0, "upper_mark_eV": -2.2}, "U 5f": {"electrons_per_atom": 2.6, "centre_eV": -1.91, "lower_mark_eV": -3.7, "upper_mark_eV": 0.0}, "Ti 3d": {"electrons_per_atom": 2.1, "centre_eV": -3.24, "lower_mark_eV": -4.4, "upper_mark_eV": -1.8}, "N 2p": {"electrons_per_atom": 3.9, "centre_eV": -3.03, "lower_mark_eV": -4.5, "upper_mark_eV": -1.5}}, "shares_within_0.3_eV_of_the_valence_band_top_percent": {"U 5f": 94, "N 2p": 3, "Ti 3d": 1, "the rest": 2}, "shares_within_0.3_eV_of_the_conduction_band_bottom_percent": {"U 5f": 84, "Ti 3d": 10, "N 2p": 3, "U 6d": 2, "the rest": 2}, "shares_of_the_highest_filled_state_percent": {"U 5f": 94, "N 2p": 3, "Ti 3d": 1, "the rest": 1}, "shares_of_the_lowest_empty_state_percent": {"U 5f": 88, "Ti 3d": 5, "N 2p": 3, "U 6d": 1, "the rest": 3}}, "ground_state": {"method": "r²SCAN", "program": "our DFT code", "energy_above_hull_meV_per_atom": 32, "magnetic_order": "antiferromagnetic", "kind_of_order_is_decided_in_this_method": false}, "notes_on_the_results": {"notes": ["The remaining notes are on the crystal's structure and ground state.", "The crystal's relaxation began in space group R-3m with 16 atoms in the primitive cell, and didn't keep that symmetry.", "Against the structure on which the magnetic orders were first compared, the lowest one's relaxation shifts atoms by up to 0.15 Å."]}, "run_times": {"this_property": ["Our DFT code, r²SCAN single point with density of states (32 atoms, 75 k-points, 500-point k-mesh for the density of states, spin-polarised): 6.6 min on 16 vCPUs (Intel Xeon)."]}}